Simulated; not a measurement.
{"formula": "Zr3Co2RhGa3", "space_group": "P-62m", "property": "magnetic ordering temperature, exchange couplings and magnons", "method": {"name": "r²SCAN linear response, with a classical Monte Carlo", "program": "The DFT code and UppASD 6.0.2"}, "notes": ["The spins are turned slightly, with all the electrons free to relax, and the energy is mapped on E = −Σ J e·e over pairs of unit vectors, so a positive J favours parallel spins.", "The Curie–Weiss temperature is much rougher than an ordering temperature, and can have the wrong sign where couplings compete.", "A coupling's neighbours are the number of such pairs that an atom of its first site has, on average.", "The remaining notes are on the crystal's structure and ground state.", "r²SCAN puts the magnetic metals Cr, Fe and Co too low in energy beside many of their compounds, so one that has been made can seem unstable, most of all where that element is among its competing phases.", "r²SCAN can give a metal moments that are too large, or that the real one lacks, and can choose the wrong order."], "caution": "Some of these results are doubtful; see the notes after them.", "structure": {"cell": {"a": 7.053, "c": 3.344}, "sites": [["Zr", "3f", 0.4022, 0, 0], ["Co", "2d", "1/3", "2/3", 0.5], ["Rh", "1a", 0, 0, 0], ["Ga", "3g", 0.7256, 0, 0.5]], "relaxed_in": "r²SCAN", "starting_structure": "a calculated one from the Open Quantum Materials Database"}, "values": {"neel_temperature_K": 344, "mean_field_temperature_K": 464, "curie_weiss_temperature_K": 152, "model_keeps_the_order": true, "magnon_bandwidth_meV": 316, "fastest_magnon_speed_km_per_s": 85, "slowest_magnon_speed_km_per_s": 47, "mean_spins_by_hirshfeld_partitioning_μB": {"Co": 0.97}, "chief_couplings": [{"pair": "Co–Co", "distance_Å": 3.34, "neighbours": 2, "spins": "parallel", "J_meV": 24.4}, {"pair": "Co–Co", "distance_Å": 4.07, "neighbours": 3, "spins": "opposed", "J_meV": -9.4}, {"pair": "Co–Co", "distance_Å": 5.27, "neighbours": 6, "spins": "opposed", "J_meV": -2.2}, {"pair": "Co–Co", "distance_Å": 6.69, "neighbours": 2, "spins": "parallel", "J_meV": 11.0}, {"pair": "Co–Co", "distance_Å": 7.05, "neighbours": 6, "spins": "parallel", "J_meV": 0.49}, {"pair": "Co–Co", "distance_Å": 7.81, "neighbours": 12, "spins": "parallel", "J_meV": 0.2}]}, "ground_state": {"method": "r²SCAN", "program": "dft", "energy_above_hull_meV_per_atom": 7, "magnetic_order": "antiferromagnetic"}, "notes_on_the_results": {"notes": ["In this calculation it is a metal. The spins of Co are given the atoms' own moments, by Hirshfeld's partitioning, since the DFT code's figure for the moment that turns with each is much smaller, or of the other sign. The magnons depend on that choice, and are rough.", "All of one atom's couplings add up to: Co +120 meV. In such a sum each counts as positive where it favours this order. The model fades them out between 12 and 24 Å, and each sum is of the faded ones, though the chief couplings are given whole. In the model, parallel spins lie 40 meV per spin above this order, with the structure held.", "In the model this order is stable against every small turn, so no spiral, canting or other order lies lower.", "Moments this small change their size as they turn, which the model leaves out, so the temperatures may be wrong by a factor of two or more.", "The magnons are from linear spin-wave theory without anisotropy. The higher magnons would be broadened by the electrons' spin flips. The model holds these small moments at a fixed size, so its magnons may be far off.", "The response is on a k-mesh of 735 points, with a smearing of 0.1 eV.", "A metal's distant couplings converge slowly. In our test on 142 metals of up to 16 atoms, by the force theorem, a k-mesh 1.5 times as fine, with the couplings faded out by 36 Å, changed the mean-field temperature by a median 1%. It changed those stiffnesses and magnon speeds that we would give as values by a median 3%, and one in ten by over 14%, and it reversed the order's stability against small turns in 9 of the metals."]}, "run_times": {"this_property": ["r²SCAN single point (9 atoms, 128 k-points, spin-polarised, light settings): 14 s on 4 vCPUs (AMD EPYC).", "r²SCAN single point with exchange couplings (9 atoms, 735 k-points, spin-polarised): 9.7 min on 8 vCPUs (Intel Xeon).", "UppASD, classical Heisenberg Monte Carlo temperature scan with the model's ground state and spin waves (2 spins and 794 couplings per cell, supercells of some thousands of spins): 11 min on 2 vCPUs (AMD EPYC).", "Together these used 1.7 vCPU-hours."]}}